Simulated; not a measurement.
{"formula": "BaMg(CO3)2", "space_group": "R-3c", "property": "point defect", "of": {"defect": "interstitial O"}, "method": {"name": "HSE06 supercell at one k-point, with the atoms held where r²SCAN left them after a search in PBEsol, and corrected for its size", "program": "VASP 6.6.1, with our DFT code for the band gap and the permittivities, and pydefect 0.10.1 for the correction"}, "notes": ["Charges from 0 to −2 were calculated, in a supercell of 80 atoms whose images lie 10.0 Å apart. There, at one mean-value k-point, away from Γ, VASP relaxed nine defect structures with PBEsol, and then, with r²SCAN, the best at each charge that the defect held. A relaxation stops, often at its first step in the second functional, once it is predicted to gain under 4 meV more in the first or 8 meV in the second, and that gain is counted. One that runs out of steps may have up to 50 meV left. The size correction (after Kumagai and Oba) uses a static permittivity of 8.6 to 13.8 by axis.", "Only its likeliest places were calculated, so a lower one may have been missed. Only the nearest neighbours are listed, so longer bonds may be left out.", "The remaining notes are on the crystal's structure and ground state.", "The gap in r²SCAN is typically 20 to 30% too narrow, by our tests."], "caution": "Some of these results are doubtful; see the notes after them.", "structure": {"cell": {"a": 5.025, "c": 33.491}, "sites": [["Ba", "6a", 0, 0, 0.25], ["Mg", "6b", 0, 0, 0], ["C", "12c", 0, 0, 0.1306], ["O", "36f", 0.0418, 0.482, 0.2962]], "relaxed_in": "r²SCAN", "starting_structure": "a calculated one from the Materials Project"}, "values": {"host_band_gap_eV": 6.28, "stable_charges": [0, -2], "further_charges_may_be_stable": true, "transition_levels": [{"charges": "0/-2", "above_valence_band_eV": 2.61, "below_conduction_band_eV": 3.67}]}, "ground_state": {"method": "r²SCAN", "program": "our DFT code", "energy_above_hull_meV_per_atom": 1, "magnetic_order": "none"}, "notes_on_the_results": {"notes": ["VASP then ran HSE06 on three of the defect's structures and on the perfect cell, with the atoms held. Those are the states that were stable in r²SCAN or might become so, and the hybrid hasn't tested any other charge. The valence-band top is the perfect cell's highest level, moved by r²SCAN's step from its k-point to the true top, and the gap of 6.3 eV is HSE06's by our DFT code.", "As the Fermi level rises through the gap, the defect's charge goes from 0 to −2. (0/−2) lies 2.61 eV above the valence-band top and 3.67 eV below the conduction-band bottom. It takes more than one electron at once, but there the charge −1 lies 0.07 eV higher, so near that a negative U isn't shown. No positive state was found to be stable in the gap.", "Counting from the valence-band top, the study from r²SCAN's energies, in the same gap, has (0/−1) at 2.52 eV; (−1/−2) at 2.61 eV.", "At a charge of −2, it has 1 C at 1.34 Å and 1 Mg at 2.10 Å. At a charge of 0, it has 1 C at 1.34 Å and 1 O at 1.44 Å, and 2 O atoms have moved 0.8 Å away from it.", "At a charge of 0, HSE06 leaves a force of 0.9 eV/Å, net of any in the perfect cell, on an atom, so that state might gain up to some tenths of an eV by relaxing.", "No run was made at a positive charge, since the search stops where PBEsol shows no level of the defect's own for more holes, so such a state isn't ruled out.", "HSE06 often makes so wide a gap too narrow, by a few tenths of an eV or, in the widest, by over 2 eV, so levels may lie further from one edge or both than is given, and one just inside the true gap may be missed."], "on_the_method": {"known_error": "This sort of defect wasn't checked systematically, but donors' levels deeper than 0.1 eV were 0.3 eV from measured ones on average, and anion vacancies' 0.5 eV."}}, "run_times": {"this_property": ["Our DFT code, r²SCAN single point (20 atoms, 49 k-points): 8 s on 4 vCPUs (AMD EPYC).", "Our DFT code, HSE06 single point (20 atoms, 25 k-points): 23 s on 16 vCPUs (AMD EPYC).", "Our DFT code, r²SCAN single point with band energies (20 atoms, 100 k-points, bands at 4 k-points): 11 s on 4 vCPUs (AMD EPYC).", "Our DFT code, r²SCAN DFPT Γ-point phonons, permittivity and Born charges with their ground state (20 atoms, 49 k-points, further k-points of its own for the field's response): 29 s on 16 vCPUs (AMD EPYC).", "pydefect, finite-size charge corrections, 8 runs: 2 to 3 s each on 4 vCPUs, summing to 18 s.", "Its runs, timed or not, include those on the perfect crystal, and the semilocal search for the defect's structures."]}}